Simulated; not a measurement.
{"formula": "RbCoFeCl6", "space_group": "C2", "property": "refractive index and optical absorption", "method": {"name": "r²SCAN+U+rVV10 by independent particles, moved to HSE06's gap, without excitons, local fields, phonons or spin–orbit coupling", "program": "dft", "known_error": "We have no test on magnets, and in our tests on 54 other crystals with direct gaps over 1.2 eV, it missed the refractive index measured below the gap by 3% on average."}, "notes": ["In a magnet one shift for all transitions is crude, and those within an ion's own shell, which colour many such crystals, are missing.", "The onsets share the error of HSE06's gap. In our tests on 44 magnetic insulators of 3d metals, HSE06 missed the measured gap, mostly an edge of absorption, by 0.7 eV on average, and was usually too wide.", "The remaining notes are on the crystal's structure and ground state.", "The crystal's structure is within 0.1 Å of space group P312.", "In our tests on five chlorides and bromides, the gap in r²SCAN with a U was up to 1.5 eV too narrow.", "r²SCAN+U+rVV10 can choose the wrong magnetic order, or give one to a crystal that really has none.", "With a U, an order of the d orbitals can distort a crystal far more than it really does."], "caution": "The crystal's structure or ground state is in some doubt; see the notes after the results.", "values": {"refractive_index_at_long_wavelengths": 1.81, "electronic_permittivity": 3.26, "refractive_index_at_589_nm": 1.89, "refractive_index_at_589_nm_by_polarisation": {"along c": 1.84, "along b": 1.91, "along a": 1.91}, "birefringence_at_long_wavelengths": 0.042, "birefringence_at_589_nm": 0.066, "abbe_number": 10, "onset_of_direct_absorption_at_1_per_μm_eV": 2.86, "onset_above_band_gap_eV": 0.04, "onset_of_direct_absorption_at_10_per_μm_eV": 3.44, "direct_absorption_at_589_nm_per_μm": 0, "efficiency_of_an_ideal_solar_cell_0.5_μm_thick_by_direct_absorption_percent": 6.0}, "structure": {"cell": {"a": 6.247, "b": 10.867, "c": 7.276, "beta": 90.04}, "sites": [["Rb", "2a", 0, 0, 0], ["Co", "2b", 0, 0.6668, 0.5], ["Fe", "2b", 0, 0.3342, 0.5], ["Cl", "4c", 0.1263, 0.4975, 0.6922], ["Cl", "4c", 0.1789, 0.1859, 0.69], ["Cl", "4c", 0.1867, 0.8181, 0.6883]], "relaxed_in": "r²SCAN+U+rVV10 (U = 2.3 eV on Co and 2.5 eV on Fe)", "starting_structure": "a calculated one from the Alexandria database"}, "ground_state": {"method": "r²SCAN+U+rVV10", "program": "dft", "energy_above_hull_meV_per_atom": 30, "magnetic_order": "ferromagnetic", "kind_of_order_is_decided_in_this_method": false}, "notes_on_the_results": {"notes": ["Every transition is moved up by 0.66 eV, which makes the least direct gap 2.84 eV, as in HSE06. That is also its band gap, to within 0.02 eV.", "The transition across r²SCAN+U+rVV10's least direct gap, at Γ, is forbidden or nearly so: its Kane energy 2|p|²/m is under 0.01 eV. No transition at that point up to 3.0 eV higher has a mean Kane energy of 1 eV.", "The polarisations' onsets lie close together: their spread, from where one reaches 1 per μm to where all do, is 0.07 eV.", "Up to 10 eV, the mean ε₂, smoothed by 0.1 eV, has peaks of 2.2 at 4.3 eV and 2.0 at 6.1 eV.", "Sunlight (AM1.5G) offers 2.9 mA/cm² above the band gap of 2.82 eV, of which a film 500 nm thick on a mirror, with no reflection at its front, absorbs 2.6. With only the radiative loss of a perfect absorber with that gap, a film's efficiency would be 6.0%.", "The remaining notes are on the crystal's structure and ground state.", "The crystal's relaxation began in space group P312 with 9 atoms in the primitive cell, and didn't keep that symmetry.", "The magnetic order is undecided, since the lowest states are too close to rank with confidence."]}, "run_times": {"this_property": ["HSE06 single point with band energies (9 atoms, 36 k-points, bands at 6 k-points, spin-polarised): 72 s on 16 vCPUs (Intel Xeon).", "r²SCAN+U+rVV10 single point with independent-particle optics (9 atoms, 160 k-points, 80-point k-mesh for the optics, 101 bands, k·p interpolation between the k-points, spin-polarised): 78 s on 16 vCPUs (Intel Xeon).", "r²SCAN+U+rVV10 single point with independent-particle optics (9 atoms, 160 k-points, 1 k-point for the optics, 27 empty bands, spin-polarised): 82 s on 16 vCPUs (Intel Xeon).", "Together these used 62 vCPU-minutes."]}}